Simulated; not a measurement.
{"property": "XPS core-level shifts at a defect", "host": "4H-SiC", "formula": "SiC", "space_group": "P6_3mc", "defect": "O on a site of C next to S on a site of C", "symbol": "O_C–S_C(+2)", "charge": 2, "series": ["Core-level shifts of O in 4H-SiC", "Core-level shifts of S in 4H-SiC", "Core-level shifts of the host's atoms around a guest on a site of C next to S on a site of C in 4H-SiC"], "method": "Every value is calculated by DFT, and not measured, in the plane-wave PAW program VASP 6.6.1. The cell has 160 sites, on a lattice from r²SCAN in our DFT code, with one mean-value k-point, a cutoff of 410 eV and the PAW files C, O, S_GW and Si_GW. The start is the lowest state of this charge in an earlier search of many sites, shapes and spins, in r²SCAN and HSE06. Its relaxation is in the meta-GGA r²SCAN, as a closed shell. That state's bonds, charges and core levels are used to choose at most three atoms, within 5.5 Å of the defect. On that structure, r²SCAN, the screened hybrid HSE06 and the GGA PBEsol give each one's binding energy as the difference of two total energies (ΔSCF), without and with a whole core hole. Its electron leaves the cell, the valence electrons relax, and the atoms and the other core electrons are held. The hole has no spin, and there is no spin–orbit coupling. Such an energy holds a constant of the PAW file, so only its shift is given, from a reference in the same supercell. Our own code aligns each cell with the perfect one by its far atoms' core levels, and takes out the potential of a charged defect's images, as Kumagai and Oba's point charges (Phys. Rev. B 89, 195205) in the crystal's calculated static permittivity. Bader charges are from critic2, with the smooth valence density summed in the whole density's basins, so they can differ from all-electron ones. The warm-ups start from neutral atoms' density, which in a charged cell draws a harmless warning from VASP's mixer (BRMIX).", "definitions": "A positive shift is to a higher binding energy. It's that between two peaks of one sample, with one Fermi level, in the limit of few defects. A defect that moves the Fermi level also moves all the peaks together, which isn't counted. A charged defect's own potential is counted, with no screening by free carriers or by a nearby defect of the other sign. The initial-state part is from the Kohn–Sham core level in the ground state, and the screening part is the rest, which is negative where the electrons screen the hole better than at the reference. The final state is the one that an SCF with a closed shell reached, and there are no satellites, widths or intensities. Few atoms lie beside a dilute defect, so a shift doesn't show that its peak could be seen. A small v is a vacancy.", "lab_check": "This method missed its lab check, whose mark was a mean miss of 25%. On 36 shifts of a host's atom with one or two known bonds changed, r²SCAN's mean miss was 0.63 eV, or 56% of the measured shifts' mean size (59% in HSE06 and 52% in PBEsol). Of the 34 that were measured at 0.3 eV or more, it gave 33 the right sign and 1 almost no shift, but it gave the smaller shift of Si–H in silicon the wrong sign. All are lines of O, C, Si, Ge or As, so no metal's line was checked, and none was measured at a lone defect in a bulk crystal. They are of the same bond at a surface, at an interface or in a film, where its strain, screening and charge differ. Our shift was too large in 13 of the 14 where our defect was charged (mostly O–H), and too small in 15 of the 22 where it was neutral. On 6 shifts between two forms of a guest, mostly in heavily doped or implanted samples, r²SCAN's mean miss was 2.55 eV (89%), with every sign right. Most of that miss is from two shifts in SiO₂ between forms of opposite charge, which it made about 2.5 times too large.", "known_error": "In our tests in r²SCAN, a cell about twice as large moved 35 shifts at 16 charged defects by a mean 0.02 eV (1.5% of their mean size) and at most 0.08, and 12 shifts at 6 neutral ones by a mean 0.04 eV (6%) and at most 0.15, at a deep defect in silicon. A cutoff of 600 eV with harder PAW files for the light elements moved 20 shifts by a mean 0.01 eV (0.7%). Like atoms' core levels in the perfect cells differ by up to 0.04 eV, and mostly by under 0.01, so a shift of under 0.1 eV means little. Searching 61 defects again, with three times the random moves, found a lower state at 7 of their 183 stable charges (4%).", "notes": ["In our tests on a few gas molecules, the frozen core of this PAW file for S made S 2p shifts about 6% larger than all-electron ΔSCF's in PySCF.", "In our tests on a few gas molecules, the frozen core of this PAW file for Si made Si 2p shifts about 10% larger than all-electron ΔSCF's in PySCF with bonds to F or Cl, and about 20% with bonds to O."], "lines": [{"line": "O 1s", "atom": "O1", "which": "the defect's own O", "neighbours_in_r²SCAN": "3 Si at 1.76 to 1.95 Å", "Bader_charge_in_r²SCAN_e": -1.69, "against": "the line of O_C(+2) in the same crystal", "shift_eV": {"r²SCAN": -1.08, "HSE06": -1.09, "PBEsol": -0.98}, "agreement_between_methods": "The three methods agree on the sign. They span 0.11 eV, or 10% of their mean size.", "parts_in_r²SCAN_eV": {"initial_state": -1.49, "screening": 0.41}, "alignment_and_images_included_in_r²SCAN_eV": 0.05, "reference_sites_in_r²SCAN": [{"neighbours": "4 Si at 2.00 to 2.02 Å", "Bader_charge_e": -1.66}]}, {"line": "S 2p", "atom": "S2", "which": "the defect's own S", "neighbours_in_r²SCAN": "4 Si at 2.17 to 2.46 Å and 1 O at 2.75 Å", "Bader_charge_in_r²SCAN_e": -1.52, "against": "the line of S_C(+2) in the same crystal", "shift_eV": {"r²SCAN": -0.53, "HSE06": -0.55, "PBEsol": -0.49}, "agreement_between_methods": "The three methods agree on the sign. They span 0.06 eV, or 11% of their mean size.", "parts_in_r²SCAN_eV": {"initial_state": -0.49, "screening": -0.04}, "alignment_and_images_included_in_r²SCAN_eV": -0.03, "reference_sites_in_r²SCAN": [{"neighbours": "4 Si at 2.18 to 2.19 Å", "Bader_charge_e": -1.59}]}, {"line": "Si 2p", "atom": "Si5", "which": "the Si whose bonds the defect changes most, or one of several such, which is on or near a site of its own, 2.0 Å from the nearest part of the defect", "neighbours_in_r²SCAN": "2 C at 1.87 to 1.88 Å, 1 O at 1.95 Å, 1 Si at 2.41 Å and 1 S at 2.46 Å", "Bader_charge_in_r²SCAN_e": 1.97, "against": "the line of Si on the same kind of site in the perfect crystal", "shift_eV": {"r²SCAN": 1.23, "HSE06": 1.32, "PBEsol": 1.21}, "shift_from_the_mean_line_of_all_its_sites_eV": {"r²SCAN": 1.25, "HSE06": 1.34, "PBEsol": 1.23}, "agreement_between_methods": "The three methods agree on the sign. They span 0.11 eV, or 9% of their mean size.", "parts_in_r²SCAN_eV": {"initial_state": 1.47, "screening": -0.24}, "alignment_and_images_included_in_r²SCAN_eV": 0.72, "reference_sites_in_r²SCAN": [{"share": 0.5, "neighbours": "4 C at 1.88 to 1.89 Å", "Bader_charge_e": 2.74, "shift_from_the_mean_eV": -0.02}, {"is_this_atom's": true, "share": 0.5, "neighbours": "4 C at 1.89 to 1.90 Å", "Bader_charge_e": 2.73, "shift_from_the_mean_eV": 0.02}]}], "structure_in_r²SCAN": {"shape": "One O lies 0.59 Å from a 4-fold site of C, with 3 Si at 1.76 to 1.95 Å. One S lies on a 4-fold site of C, with 4 Si at 2.17 to 2.46 Å and 1 O at 2.75 Å. Those two atoms are 2.75 Å apart. Of the host's other atoms, these have drawn together: Si–Si from 3.08 to 2.41 Å. The site of C that holds O is of kind 2 of 2, which has 4 Si at 1.89 Å in the perfect crystal. The site of C that holds S is of kind 2 of 2, which has 4 Si at 1.89 Å in the perfect crystal.", "largest_force_eV_per_Å": 0.01, "triplet_above_the_closed_shell_at_this_structure_and_k_point_eV": 2.55, "nearest_and_most_shifted_atoms": {"columns": "atom, x, y and z (Å from the defect's middle), Bader charge (e), and initial-state shift (eV; C 1s, O 1s, S 2p and Si 2p) from its own site in the perfect crystal, or for one of the defect's own atoms from its reference", "rows": ["O1 -0.475 -1.280 -0.149 -1.69 -1.49", "S2 0.475 1.280 0.149 -1.52 -0.49", "Si3 0.702 -2.232 0.749 +2.82 +1.50", "Si4 -0.885 -1.318 -1.867 +2.83 +1.49", "Si5 -1.480 0.009 0.918 +1.97 +1.47", "Si6 2.313 0.359 0.859 +2.72 +1.26", "Si7 0.576 1.366 -2.029 +2.73 +1.28", "Si8 0.545 3.346 0.864 +2.71 +1.21", "Si9 -2.707 -2.065 0.941 +2.17 +0.37", "C10 2.194 -1.329 0.135 -2.74 +0.83", "C11 0.620 -0.422 -2.448 -2.75 +0.82", "C12 -0.955 -3.084 -2.362 -2.74 +0.68", "C13 0.578 -3.966 0.143 -2.74 +0.71", "C14 -2.576 1.319 0.147 -2.70 +0.87", "C15 -2.480 -0.447 -2.306 -2.71 +0.99", "C16 -1.008 0.415 2.691 -2.69 +0.92", "C17 0.532 -2.178 2.624 -2.71 +1.01"]}, "references": {"O_C(+2)": "One O lies on a 4-fold site of C, with 4 Si at 2.00 to 2.02 Å. The site of C that holds O is of kind 1 of 2, which has 4 Si at 1.88 to 1.90 Å in the perfect crystal.", "S_C(+2)": "One S lies on a 4-fold site of C, with 4 Si at 2.18 to 2.19 Å. The site of C that holds S is of kind 1 of 2, which has 4 Si at 1.88 to 1.90 Å in the perfect crystal."}, "primitive_cell_Å": ["3.0779 0.0000 0.0000", "-1.5390 2.6655 0.0000", "0.0000 0.0000 10.0772"], "supercell_matrix": [[0, 4, 0], [2, -1, -1], [-5, -2, 0]], "nearest_image_Å": 12.3}, "run_times": ["r²SCAN relaxation in VASP, with core levels and a triplet's single point, 3 runs (160 atoms): 292 to 726 s each on 16 vCPUs (AMD EPYC, Intel Xeon).", "r²SCAN relaxation of the perfect cell in VASP, with core levels and Bader charges (160 atoms): 369 s on 16 vCPUs (AMD EPYC).", "r²SCAN single point in VASP, and its Bader charges in critic2, 4 runs (160 atoms): 159 to 310 s each on 16 vCPUs (AMD EPYC).", "r²SCAN single points without a core hole and with each, in VASP, from a semilocal warm-up, 5 runs (160 atoms): 341 to 752 s each on 16 vCPUs (AMD EPYC, Intel Xeon).", "HSE06 single point without a core hole, in VASP, from a semilocal warm-up, 4 runs (160 atoms): 547 to 713 s each on 16 vCPUs (AMD EPYC, Intel Xeon).", "HSE06 single point with a core hole, in VASP, from a semilocal warm-up, 9 runs (160 atoms): 393 to 757 s each on 16 vCPUs (AMD EPYC).", "PBEsol single points without a core hole and with each, in VASP, from a semilocal warm-up, 5 runs (160 atoms): 113 to 299 s each on 16 vCPUs (AMD EPYC, Intel Xeon).", "PBEsol single point without a core hole, in VASP, from a semilocal warm-up (160 atoms): 72 s on 16 vCPUs (AMD EPYC)."]}